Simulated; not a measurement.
{"formula": "Sc4CSeS2", "space_group": "P2/m", "property": "band gap", "method": {"name": "HSE06, without phonons or spin–orbit coupling", "program": "dft", "known_error": "In our tests HSE06 closed several narrow gaps, of up to 0.3 eV, and an optical one of 0.75 eV. A zero can also be false where the real crystal has a lower symmetry."}, "notes": ["The calculation keeps the crystal's symmetry, so it could miss a gap that needs orbitals or charges to order, or atoms to pair."], "values": {"band_gap_eV": 0.0}, "structure": {"cell": {"a": 6.296, "b": 3.594, "c": 6.432, "beta": 109.01}, "sites": [["Sc", "2m", 0.2344, 0, 0.7867], ["Sc", "2n", 0.2179, 0.5, 0.2111], ["C", "1a", 0, 0, 0], ["Se", "1f", 0, 0.5, 0.5], ["S", "1e", 0.5, 0.5, 0], ["S", "1g", 0.5, 0, 0.5]], "relaxed_in": "r²SCAN", "starting_structure": "a calculated one from the Alexandria database"}, "ground_state": {"method": "r²SCAN", "program": "dft", "energy_above_hull_meV_per_atom": 50, "band_gap_eV": 0.0, "magnetic_order": "none"}, "run_times": {"this_property": ["HSE06 single point with band energies (8 atoms, 120 k-points, bands at 9 k-points): 20 s on 16 vCPUs (AMD EPYC)."]}}